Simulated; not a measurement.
{"formula": "C15H10ClNO2", "space_group": "P-1", "property": "spin–orbit splittings at the band edges", "method": {"name": "r²SCAN with spin–orbit coupling", "program": "dft", "known_error": "In our tests on 11 semiconductors with no atom heavier than tellurium, r²SCAN's split-off energies were typically 5% under the measured ones (in Carrier and Wei, arXiv:cond-mat/0403409), while its gaps are usually too narrow, and its spin splittings have had only one test against measurement (Sakano et al., arXiv:1205.3005)."}, "notes": ["The bands, and so the gap, were made self-consistent with spin–orbit coupling, with no atom moved.", "The crystal has an inversion, which with time reversal keeps every level twofold, so no band's spins are split.", "Coordinates of k are in the reciprocal axes of the conventional cell."], "caution": "The crystal's structure or ground state is in some doubt; see the notes after the results.", "values": {"r²SCAN_gap_without_the_coupling_eV": 1.8, "r²SCAN_gap_with_the_coupling_eV": 1.8, "valence_top_at": "zone-boundary point k = (0, 0.5, 0.5)", "conduction_bottom_at": "zone-boundary point k = (0, 0.5, 0.5)", "valence_spin_splitting_meV": 0, "valence_spin_splitting_coefficient_α_eV_Å": 0, "conduction_spin_splitting_meV": 0, "conduction_spin_splitting_coefficient_α_eV_Å": 0}, "structure": {"cell": {"a": 7.033, "b": 7.362, "c": 11.754, "alpha": 80.87, "beta": 85.05, "gamma": 80.78}, "sites": [["C", "2i", 0.0191, 0.1396, 0.112], ["C", "2i", 0.0559, 0.4361, 0.1618], ["C", "2i", 0.1336, 0.2531, 0.1503], ["C", "2i", 0.1332, 0.4948, 0.8654], ["C", "2i", 0.1699, 0.7916, 0.915], ["C", "2i", 0.2197, 0.0671, 0.5541], ["C", "2i", 0.227, 0.8814, 0.604], ["C", "2i", 0.2463, 0.6083, 0.9039], ["C", "2i", 0.2608, 0.1254, 0.4368], ["C", "2i", 0.2799, 0.7442, 0.534], ["C", "2i", 0.3136, 0.9856, 0.3696], ["C", "2i", 0.3243, 0.7968, 0.4173], ["C", "2i", 0.342, 0.1811, 0.1732], ["C", "2i", 0.384, 0.6885, 0.3244], ["C", "2i", 0.4095, 0.8345, 0.2147], ["H", "2i", 0.0779, -0.0033, 0.1029], ["H", "2i", 0.1462, 0.5251, 0.1896], ["H", "2i", 0.1925, 0.3513, 0.8592], ["H", "2i", 0.1923, 0.8462, 0.6954], ["H", "2i", 0.2572, 0.8805, 0.9455], ["H", "2i", 0.2548, 0.2715, 0.4026], ["H", "2i", 0.2873, 0.5987, 0.5699], ["H", "2i", 0.3928, 0.5521, 0.9255], ["H", "2i", 0.4068, 0.2821, 0.2098], ["H", "2i", 0.4236, 0.1542, 0.0927], ["O", "2i", 0.4076, 0.5219, 0.3231], ["O", "2i", 0.4556, 0.8025, 0.1172], ["N", "2i", 0.3645, 0.0051, 0.2508], ["Cl", "2i", 0.1572, 0.237, 0.6432]], "relaxed_in": "r²SCAN+rVV10", "starting_structure": "a measured one from the Crystallography Open Database"}, "ground_state": {"method": "r²SCAN+rVV10", "program": "dft", "energy_above_hull_meV_per_atom": 270, "magnetic_order": "none"}, "notes_on_the_results": {"notes": ["Without the coupling, neither edge is a threefold level that lies clear of the other bands, so no split-off energy is given.", "The remaining notes are on the crystal's structure and ground state.", "Its volume ends 7% smaller than in the measured structure from which it began. The calculation leaves out thermal and zero-point expansion.", "In our tests on crystals of molecules, so narrow a gap in r²SCAN+rVV10 was typically 25 to 40% narrower than HSE06's, which may itself be too narrow."]}, "run_times": {"this_property": ["r²SCAN single point, 2 runs (58 atoms): 7 s (18 k-points) and 25 s (80 k-points) on 16 vCPUs (AMD EPYC).", "r²SCAN single point with band energies, 3 runs (58 atoms, 18 k-points): from 16 s (bands at 47 k-points) to 34 s (bands at 89 k-points) on 16 vCPUs, summing to 69 s.", "r²SCAN+SOC single point with band energies (58 atoms, 18 k-points, with a search for the band edges over many further k-points): 21 s on 16 vCPUs (AMD EPYC).", "Together these used 33 vCPU-minutes."]}}